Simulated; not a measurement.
{"formula": "BaSn2O3", "space_group": "Pca2_1", "property": "spin–orbit splittings at the band edges", "method": {"name": "r²SCAN with spin–orbit coupling", "program": "dft", "known_error": "In our tests on 11 semiconductors with no atom heavier than tellurium, r²SCAN's split-off energies were typically 5% under the measured ones (in Carrier and Wei, arXiv:cond-mat/0403409), while its gaps are usually too narrow, and its spin splittings have had only one test against measurement (Sakano et al., arXiv:1205.3005)."}, "notes": ["The bands, and so the gap, were made self-consistent with spin–orbit coupling, with no atom moved.", "Coordinates of k are in the reciprocal axes of the conventional cell.", "The remaining notes are on the crystal's structure and ground state.", "The gap in r²SCAN+rVV10 is typically 20 to 30% too narrow, by our tests."], "caution": "The crystal's structure or ground state is in some doubt; see the notes after the results.", "values": {"r²SCAN_gap_without_the_coupling_eV": 1.55, "r²SCAN_gap_with_the_coupling_eV": 1.53, "valence_top_at": "near k = (0.33, 0.5, 0.17)", "conduction_bottom_at": "near k = (0.33, 0.5, 0)", "valence_spin_splitting_meV": 2, "conduction_spin_splitting_meV": 21}, "structure": {"cell": {"a": 9.573, "b": 8.54, "c": 5.75}, "sites": [["Ba", "4a", 0.0877, 0.1198, 0], ["Sn", "4a", 0.1219, 0.408, 0.5227], ["Sn", "4a", 0.1912, 0.7352, 0.9356], ["O", "4a", -0.005, 0.8115, 1.0307], ["O", "4a", 0.2033, 0.8937, 0.6569], ["O", "4a", 0.2586, 0.309, 0.7599]], "relaxed_in": "r²SCAN+rVV10", "starting_structure": "a calculated one from the Open Quantum Materials Database"}, "ground_state": {"method": "r²SCAN+rVV10", "program": "dft", "energy_above_hull_meV_per_atom": 140, "magnetic_order": "none"}, "notes_on_the_results": {"notes": ["Without the coupling, neither edge is a threefold level that lies clear of the other bands, so no split-off energy is given.", "Spins at the valence edge: the band's two branches lie 2.1 meV apart. The edge is a valley away from the k-points at which time reversal makes them meet, so it has no linear coefficient.", "Spins at the conduction edge: the band's two branches lie 21 meV apart. The edge lies 0.109 Å⁻¹ from the zone-boundary point k = (0.5, 0.5, 0), where time reversal makes them meet, and 57 meV lower than the band there. That is more than the splitting, so the edge has been moved by something else, and no linear coefficient describes it.", "The remaining notes are on the crystal's structure and ground state.", "The crystal's relaxation moved far from the starting structure.", "Another structure of this formula, one from OQMD in space group C2/c, lies 28 meV per atom below the crystal."]}, "run_times": {"this_property": ["r²SCAN single point (24 atoms, 24 k-points): 43 s on 4 vCPUs (Intel Xeon).", "r²SCAN single point (24 atoms, 90 k-points): 21 s on 16 vCPUs (Intel Xeon).", "r²SCAN single point with band energies, 2 runs (24 atoms, 24 k-points): 19 s (bands at 26 k-points) and 28 s (bands at 58 k-points) on 16 vCPUs (Intel Xeon).", "r²SCAN single point with band energies (24 atoms, 24 k-points, bands at 7 k-points): 31 s on 4 vCPUs (Intel Xeon).", "r²SCAN+SOC single point with band energies (24 atoms, 24 k-points, with a search for the band edges over many further k-points): 5.2 min on 16 vCPUs (Intel Xeon).", "Together these used 1.8 vCPU-hours."]}}